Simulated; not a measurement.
{"formula": "RhIr3", "space_group": "I4/mmm", "property": "relaxed structure and formation energy", "method": {"name": "r²SCAN", "program": "our DFT code", "known_error": "On alloys and other crystals with few anions or none in our tests, it missed measured formation enthalpies by 0.05 eV per atom and volumes by 1.5% on average. Its competing phases and elements may have used one too. Put on one zero, their energies agreed within 0.13 meV per atom in nine of ten, but about one magnetic run in fifty ended in another state."}, "notes": ["A learned potential took the relaxation's first steps, and DFT finished it. No distortion of lower symmetry was looked for, except any that an order of spins or orbitals brings, so the crystal may be unstable against one.", "The values with spin–orbit coupling rest on a further run, with no atom moved. All the others leave it out. In our tests on six compounds, our DFT code and VASP differed by 0.01 eV per atom on average in the coupling's effect on the formation energy.", "The hull is built from a list of measured and predicted phases of these elements, in the same method. Most of those were relaxed by a learned potential and then loosely by DFT, which in a few left the potential's cell as it was.", "In our tests the cohesive energies of 22 transition metals missed by 0.4 eV per atom on average, and a compound carries its elements' errors in proportion.", "The states at the Fermi level are averaged over about 0.1 eV.", "A label such as Ir1 counts that element's sites, in the structure's order.", "The formation energy is relative to fcc Rh and fcc Ir.", "The relaxed crystal is itself among the listed phases, one from the Materials Project."], "values": {"formation_energy_eV_per_atom": -0.02, "energy_above_hull_meV_per_atom": 2, "cohesive_energy_eV_per_atom": 6.72, "band_gap_eV": 0.0, "states_at_fermi_level_per_eV_per_atom": 0.92, "unenhanced_sommerfeld_coefficient_mJ_per_K2_per_mol_of_atoms": 2.17, "density_g_per_cm3": 20.06, "volume_Å3_per_atom": 14.06, "magnetic_order": "none", "formation_energy_with_spin_orbit_eV_per_atom": -0.03, "band_gap_with_spin_orbit_eV": 0.0, "states_at_fermi_level_with_spin_orbit_per_eV_per_atom": 0.92, "dimensions_of_bonding": 3, "is_polar": false, "nearest_neighbours_Å": {"Ir–Ir": 2.71, "Rh–Ir": 2.71}, "neighbours": {"Rh": "12 Ir at 2.71 Å [cuboctahedron]", "Ir1": "4 Rh at 2.71 Å and 8 Ir at 2.71 Å [cuboctahedron]", "Ir2": "8 Ir at 2.71 Å and 4 Rh at 2.71 Å [cuboctahedron]"}, "shortest_distances_of_other_pairs_Å": {"Rh–Rh": 3.83}, "lowest_mixture_of_other_formulas": [{"formula": "RhIr2", "space_group": "Immm", "share_of_atoms": 0.625, "formation_energy_eV_per_atom": -0.027, "structure_is_from": "Alexandria"}, {"formula": "RhIr8", "space_group": "I4/mmm", "share_of_atoms": 0.375, "formation_energy_eV_per_atom": -0.012, "structure_is_from": "Alexandria"}], "energy_above_that_mixture_meV_per_atom": 2}, "structure": {"cell": {"a": 3.83, "c": 7.669}, "sites": [["Rh", "2a", 0, 0, 0], ["Ir", "2b", 0, 0, 0.5], ["Ir", "4d", 0, 0.5, 0.25]], "relaxed_in": "r²SCAN", "before_relaxation": {"source": "a calculated one from the Materials Project", "space_group": "I4/mmm", "cell": {"a": 3.838, "c": 7.685}, "sites": [["Rh", "2a", 0, 0, 0], ["Ir", "2b", 0, 0, 0.5], ["Ir", "4d", 0, 0.5, 0.25]]}}, "notes_on_the_results": {"notes": ["Another structure of this formula, one from the Materials Project in space group Pm-3m, lies 9 meV per atom above the crystal.", "No lower state came from starting with parallel or opposed spins."]}, "run_times": {"relaxation_and_ground_state": ["The learned potential PET-MAD, first guess at the structure, which DFT may not use (4 atoms): 13 s on 4 vCPUs (Intel Xeon).", "Our DFT code, r²SCAN single point, 14 runs: from 5 s (4 atoms, 147 k-points, spin-polarised) to 17 s (8 atoms, 300 k-points, spin-polarised, light settings) on 4 vCPUs (AMD EPYC), summing to 2.1 min.", "Our DFT code, r²SCAN relaxation (4 atoms, 800 k-points, 5 steps): 9 s on 4 vCPUs (AMD EPYC).", "Our DFT code, r²SCAN relaxation (4 atoms, 3,456 k-points, 5 steps): 14 s on 16 vCPUs (AMD EPYC).", "Our DFT code, r²SCAN single point with band energies (4 atoms, 800 k-points, bands at 301 k-points): 10 s on 4 vCPUs (AMD EPYC).", "Our DFT code, r²SCAN single point with density of states (4 atoms, 15×15×15 k-mesh): 11 s on 4 vCPUs (AMD EPYC).", "Our DFT code, r²SCAN+SOC single point with density of states (4 atoms, 15×15×15 k-mesh): 32 s on 16 vCPUs (Intel Xeon).", "Together these used 23 vCPU-minutes."]}}